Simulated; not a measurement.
{"formula": "Sb2Se2S", "space_group": "R-3m", "property": "lattice thermal conductivity", "of": {"temperature_K": 300}, "method": {"name": "the phonons' Boltzmann equation with three-phonon, four-phonon and isotope scattering, and wave-like tunnelling between branches, on forces from r²SCAN+rVV10", "program": "The DFT code, phono3py 4.13 and FourPhonon 1.3, with our own scripts for the force constants", "known_error": "In our tests near 300 K, some in PBEsol, crystals that were too anharmonic for this method or had imaginary modes came out at 0.3 to 4 times the measured value."}, "notes": ["The crystal is taken as perfectly ordered, and any mixing of its elements on one kind of site, as in a solid solution, would usually lower the conductivity, and greatly if their masses differ widely.", "Wavevectors q are in the reciprocal axes of the conventional cell.", "The values leave out spin–orbit coupling.", "The remaining notes are on the crystal's structure and ground state.", "With spin–orbit coupling a gap in r²SCAN+rVV10 is usually too narrow, so it needn't be nearer the real one than the gap without."], "caution": "Some of these results are doubtful; see the notes after them.", "structure": {"cell": {"a": 3.984, "c": 28.56}, "sites": [["Sb", "6c", 0, 0, 0.395], ["Se", "6c", 0, 0, 0.2169], ["S", "3a", 0, 0, 0]], "relaxed_in": "r²SCAN+rVV10", "starting_structure": "a calculated one from the Alexandria database"}, "values": {"conductivity_W_per_m_K": null}, "ground_state": {"method": "r²SCAN+rVV10", "program": "dft", "energy_above_hull_meV_per_atom": 24, "magnetic_order": "none"}, "notes_on_the_results": {"notes": ["The conductivity isn't settled, since at 300 K the calculated widths of its phonons are on average 16.8% of their frequencies, counting none as over 100%, and we trust this perturbation theory only up to 8%. The fitted force constants give no imaginary phonon.", "Much of the heat would pass by tunnelling between modes, which this method overestimates in a crystal of weakly bound layers, chains or molecules. The solution itself came to 1.06 W/(m K), as a mean over directions. That and the figures below may be far off, and count as no values. In our tests, crystals that were too anharmonic mostly came out at 0.4 to 0.9 times their measured conductivities, but CuI at 4 times. The force constants were fitted to the forces in 114 randomly displaced supercells, without the long-range forces of Born charges, for which the crystal's gap in r²SCAN+rVV10 is too narrow.", "By direction, the solution came to 1.31 W/(m K) in the plane of a and b, and 0.54 along c. The lowest isn't settled, since much of it is tunnelling between modes, which this method overestimates across weakly bound layers or chains.", "The heat capacity is 1.53 MJ/(m³ K). In displacements as large as classical thermal motion's, the cubic forces are 18% of the harmonic ones. The strongest bonds set that figure, which says little of a loosely held atom. Over all the modes, most of which carry little heat, the phonons' widths are on average 16.8% of their frequencies. Four-phonon collisions make 18% of the scattering of those that carry the heat.", "Half of the heat is carried by phonons below 35 cm⁻¹, and nine tenths below 124, in a spectrum that reaches 247. Half is carried by free paths of over 5.8 nm, in modes that hold 1.4% of the heat capacity. Half is carried by phonons that are faster than 1.8 km/s, and half by those that live longer than 2.9 ps. These medians follow whichever modes still carry the heat, so more scattering can raise them.", "By frequency, in steps of 20 cm⁻¹ from zero, the shares of the heat are 27, 29, 13, 8, 8, 5, 3, 1, 1 and 3%, with 3% above 200. By branch, counted from the lowest at each wavevector, the first 6 carry 24, 22, 22, 4, 6 and 4%, and the other 9 together 17%.", "These are the 8 modes with the largest shares of the heat on this mesh of 2,601 wavevectors, each with its number of equivalent wavevectors, its frequency, speed and lifetime, and their joint share: branch 3 at q = (0, 0, 1/3), ×2, 10 cm⁻¹, 2.6 km/s, 140 ps, 4.9%; branch 1 at q = (1/17, 0, 0), ×6, 11 cm⁻¹, 2.0 km/s, 36 ps, 3.2%; branch 3 at q = (1/17, 0, 0), ×6, 23 cm⁻¹, 3.9 km/s, 7.5 ps, 2.6%; branch 2 at q = (1/17, 0, 0), ×6, 13 cm⁻¹, 2.2 km/s, 20 ps, 2.3%; branch 1 at q = (0, 1/17, 1/3), ×6, 12 cm⁻¹, 1.7 km/s, 45 ps, 2.3%; branch 3 at q = (1/17, 0, 1/3), ×6, 23 cm⁻¹, 3.6 km/s, 8.8 ps, 2.0%; branch 2 at q = (0, 1/17, 1/3), ×6, 13 cm⁻¹, 2.0 km/s, 27 ps, 1.9%; branch 1 at q = (1/17, 0, 1/3), ×6, 14 cm⁻¹, 2.0 km/s, 24 ps, 1.8%. The modes nearest Γ also stand for the longer waves that the mesh misses, so their shares, and those of the lowest frequencies, depend on the mesh. The four-phonon rates are sampled at random, so the lifetime and share of a mode that is scattered mostly that way can be far off.", "It would be 16% higher without four-phonon scattering, the same with one isotope of each element, and 1% higher by relaxation times. Tunnelling between modes gives 39% of it, or 0.42 W/(m K), which is left out of the shares of the heat above. Our own correction for the longest sound waves, which phono3py's mesh samples poorly, gives 6% of the conductivity. In grains of 100 nm, whose walls scatter every phonon, it is 0.94 W/(m K), or 89% as much. Of the heat in those grains, tunnelling aside, half is carried below 43 cm⁻¹ and nine tenths below 139, and the lowest three branches carry 61%. Tunnelling isn't calculated again for the mean values without four-phonon scattering, with one isotope of each element and in grains, but is held at 0.42 W/(m K).", "By the fitted force constants, the lowest optical mode at Γ is 48 cm⁻¹, moving the atoms mostly perpendicular to c, with 77% of its kinetic energy on Sb and 23% on Se; and the lowest mode of the waves that double the cell, at q = (0, 0, 3/2), is 18 cm⁻¹, moving the atoms mostly perpendicular to c, with 67% of its kinetic energy on Sb and 28% on Se. Under 40 cm⁻¹ the fit can be off by tens of cm⁻¹, and can hide a weak instability.", "At 300 K its phonons are strongly damped. Heat then also shifts their frequencies, which is left out, and can change the value by a third or more.", "A separate calculation of its harmonic spectrum, by frozen waves, found no imaginary mode at its own wavevectors.", "The remaining notes are on the crystal's structure and ground state.", "Learned potentials relaxed some other structures of this formula and put them higher, and DFT didn't calculate them, so one may still be lower.", "In r²SCAN+rVV10, a gap as narrow as this crystal's is often half the real one, or less."]}, "run_times": {"this_property": ["Drawing of randomly displaced supercells: 1 s on 4 vCPUs (AMD EPYC).", "r²SCAN+rVV10 single point, 118 runs: from 9 s (20 atoms, 3×3×3 k-mesh) to 55 s (30 atoms, 72 k-points) on 16 vCPUs (AMD EPYC), summing to 37 min.", "phono3py and FourPhonon, phonon Boltzmann transport with three-phonon scattering and randomly sampled four-phonon processes, after a fit of force constants to given forces (5 atoms, 2,601 three-phonon q-points): 3.4 min on 16 vCPUs (Intel Xeon).", "Together these used 11 vCPU-hours."]}}